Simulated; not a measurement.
{"title": "On fluorinated β-Ga₂O₃(010), with 11.6 F per nm², one Ga atom takes 3 NMe₂ in exchange for the surface's halide", "sort": "ligand exchange", "process": "A model of a step in thermal atomic layer etching. Materials and reagents are varied systematically, so this pair needn't be a known or workable etch.", "surface": "fluorinated β-Ga₂O₃(010), with 11.6 F per nm². The reacting atom is one of the top Ga atoms, chosen for its bonds to F. It starts with 3 F and 2 O as neighbours, of which no F is terminal.", "notation": "Each energy is that of its equation's right side less the left, so it's negative where energy is released. What isn't in square brackets is a gas. NMe₂ is dimethylamide.", "series": [{"series": "On fluorides and fluorinated surfaces, a metal atom takes 3 NMe₂ in exchange for the surface's halide", "what_changes": "the surface", "here": "fluorinated β-Ga₂O₃(010), with 11.6 F per nm²"}, {"series": "On fluorinated β-Ga₂O₃(010), with 11.6 F per nm², one Ga atom takes 3 of an anionic ligand in exchange for the surface's halide", "what_changes": "the ligand", "here": "NMe₂"}, {"series": "On fluorinated β-Ga₂O₃(010), with 11.6 F per nm², one Ga atom takes one NMe₂ after another", "what_changes": "their number", "here": 3}, {"series": "On fluorides and fluorinated surfaces, a metal atom takes as many NMe₂ as its valence", "what_changes": "the surface", "here": "fluorinated β-Ga₂O₃(010), with 11.6 F per nm²"}], "method": {"slab": "The slab was cut from the bulk crystal, with 6 planes, of which the lowest 2 are held. Some of the top layer's O were each exchanged for two F, at places that were sought with the learned potential PET-MAD and ranked in r²SCAN+rVV10. Its back has the same ending, which is held too. For this record DFT relaxed all but the 48 held atoms of the slab's 136 (Ga₄₈O₅₆F₃₂), in a periodic cell of 11.59 by 12.21 Å at 104° (1.37 nm²) that is 30 Å high.", "dft": "Plane-wave PAW DFT in our DFT code, with a cutoff of 570 eV (around which the plane waves fade out), the Γ point alone, Gaussian smearing of 0.02 eV and a dipole correction. Each gas is one molecule in a box, at the same cutoff. Structures were converged on r²SCAN+rVV10's own forces, to 0.03 eV/Å unless a doubt says otherwise, by our optimiser, in which a learned potential only chooses the next point. Each energy is then a single point with a search for lower electronic states, magnetic ones included. The values in HSE06-D3(BJ), rev-vdW-DF2, RPBE and ωB97M-V are such single points on r²SCAN+rVV10's structures, and not those methods' own minima or saddles. RPBE has no dispersion term, so can put a state that dispersion binds, as it does a large adsorbed molecule, far too high.", "search": "Each changed surface was searched with the potential PET-MAD-S 1.6, learned from r²SCAN without spin, with D3(BJ) added, in 432 to 624 relaxations from random starts, short hot dynamics, ligands placed anew and hops of anions. Only forms in which every ligand is whole and bonded to the reacting atom, and no other metal atom has moved by over 1.6 Å, were counted. Those counts include a deeper search, from new starts and with more moves of anions, for the surface with 2 NMe₂ on its Ga atom and 2 F fewer, the surface with 3 NMe₂ on its Ga atom and 3 F fewer and the surface without its Ga atom and 3 F. The vacancy was also searched without the limit on moves. Molecules' shapes and spins were searched with the learned potential OrbMol-v2. DFT relaxed the lowest one or few of each, and its own lowest is given. A lower form may exist."}, "known_errors": ["This sort missed our check against the temperatures at which chlorosilanes and TiCl₄ begin to etch fluoride powders, which tests only an order. Over 17 cases, the energy of an atom's whole removal from one flat face in r²SCAN+rVV10 put 28 of 38 like pairs (74%) in the measured order, where the mark was 75% and chance gives 50%. Those cases rest on seven slabs, and no other ligand or sort of surface was tested.", "A search with twice the effort and another seed led DFT to a form of one of the changed surfaces over 0.1 eV lower in 11 of 46 repeated cases (by up to 1.33 eV). Those repeats were made without any deeper search. On halides, slabs with 1.5 to 2.1 times the atoms changed 12 cases' energies by 0.076 eV on average (2.1% of their mean size), and by at most 0.22. VASP, on the same structures and where it found the same total moments, changed 26 cases' energies by 0.035 eV on average (1.3% of their mean size), and by at most 0.18. A finer k-mesh changed 24 cases' energies by 0.007 eV on average (0.2% of their mean size), and by at most 0.08.", "With two or more ligands on the atom, one search alone can miss a far lower form. ", "Molecules and crystals passed our check of the changes between like cases, against measured or tabulated enthalpies, which include the vibrations that these energies lack. r²SCAN+rVV10's mean errors, with their shares of the enthalpies' mean size, were 0.17 eV (5%) for 19 sublimations of halides, 0.10 eV (9%) for 13 gaseous dimers and adducts, 0.31 eV (33%) for 9 gas reactions that each exchange two to four F for Cl (half of it from InF₃ alone) and 0.33 eV (35%) for 4 reactions that form gaseous acetylacetonates. In the first two groups its values mostly lie above the enthalpies. On r²SCAN+rVV10's structures the four shares were 4, 8, 50 and 52% in HSE06-D3(BJ); 11, 10, 39 and 46% in rev-vdW-DF2; 43, 42, 41 and 53% in RPBE; 4, 5, 35 and 24% in ωB97M-V.", "Energies are electronic ones, extrapolated to no smearing, with no zero-point, thermal or entropy terms and no spin–orbit coupling. They hold for this slab and coverage, and the slab's size wasn't varied for this case.", "These are differences between minima. No barrier was calculated, nor any decomposition of the ligands, and each gas is the one written molecule, though some would condense or form larger ones."], "values": [{"quantity": "energy to take up the last ligand from its acid", "definition": "[the surface with 2 NMe₂ on its Ga atom and 2 F fewer] + HNMe₂ → [the surface with 3 NMe₂ on its Ga atom and 3 F fewer] + HF", "eV": {"r²SCAN+rVV10": 0.97, "HSE06-D3(BJ)": 0.54, "rev-vdW-DF2": 0.69, "RPBE": 0.48}, "agreement": "The 3 methods with dispersion agree on the sign, and span 0.43 eV, or 44% of r²SCAN+rVV10's value. RPBE, without dispersion, has the same sign as r²SCAN+rVV10."}, {"quantity": "energy for the atom to leave with its ligands", "definition": "[the surface with 3 NMe₂ on its Ga atom and 3 F fewer] → [the surface without its Ga atom and 3 F] + Ga(NMe₂)₃", "eV": {"r²SCAN+rVV10": 5.5, "HSE06-D3(BJ)": 5.31, "rev-vdW-DF2": 4.84, "RPBE": 2.47}, "agreement": "The 3 methods with dispersion agree on the sign, and span 0.66 eV, or 12% of r²SCAN+rVV10's value. RPBE, without dispersion, has the same sign as r²SCAN+rVV10."}, {"quantity": "energy for the atom to leave as its plain halide", "definition": "[the starting surface] → [the surface without its Ga atom and 3 F] + GaF₃", "eV": {"r²SCAN+rVV10": 4.97, "HSE06-D3(BJ)": 4.35, "rev-vdW-DF2": 3.98, "RPBE": 2.21, "ωB97M-V": 4.9}, "agreement": "The 4 methods with dispersion agree on the sign, and span 0.99 eV, or 20% of r²SCAN+rVV10's value. RPBE, without dispersion, has the same sign as r²SCAN+rVV10."}, {"quantity": "energy of the whole removal from this site", "definition": "[the starting surface] + 3 HNMe₂ → [the surface without its Ga atom and 3 F] + Ga(NMe₂)₃ + 3 HF", "eV": {"r²SCAN+rVV10": 6.48, "HSE06-D3(BJ)": 5.71, "rev-vdW-DF2": 5.36, "RPBE": 4.1, "ωB97M-V": 6.32}, "agreement": "The 4 methods with dispersion agree on the sign, and span 1.12 eV, or 17% of r²SCAN+rVV10's value. RPBE, without dispersion, has the same sign as r²SCAN+rVV10."}, {"quantity": "energy of the vacancy's healing", "definition": "[the surface without its Ga atom and 3 F] → [the surface without its Ga atom and 3 F, with its other metal atoms free to change sites]", "eV": {"r²SCAN+rVV10": -1.22, "HSE06-D3(BJ)": -1.05, "rev-vdW-DF2": -0.94, "RPBE": -0.64, "ωB97M-V": -1.12}, "agreement": "The 4 methods with dispersion agree on the sign, and span 0.28 eV, or 23% of r²SCAN+rVV10's value. RPBE, without dispersion, has the same sign as r²SCAN+rVV10."}, {"quantity": "dimerisation energy of the product", "definition": "2 Ga(NMe₂)₃ → (Ga(NMe₂)₃)₂", "eV": {"r²SCAN+rVV10": -1.72, "HSE06-D3(BJ)": -1.63, "rev-vdW-DF2": -1.49, "RPBE": -0.44, "ωB97M-V": -1.75}, "agreement": "The 4 methods with dispersion agree on the sign, and span 0.26 eV, or 15% of r²SCAN+rVV10's value. RPBE, without dispersion, has the same sign as r²SCAN+rVV10."}, {"quantity": "energy to take up the last ligand from another reagent", "definition": "[the surface with 2 NMe₂ on its Ga atom and 2 F fewer] + Ga(NMe₂)₃ → [the surface with 3 NMe₂ on its Ga atom and 3 F fewer] + GaF(NMe₂)₂", "eV": {"r²SCAN+rVV10": 0.24, "HSE06-D3(BJ)": -0.14, "rev-vdW-DF2": -0.01, "RPBE": -0.43}, "agreement": "The 3 methods with dispersion disagree on the sign, and span 0.38 eV, or 158% of r²SCAN+rVV10's value. RPBE, without dispersion, has the opposite sign to r²SCAN+rVV10."}, {"quantity": "energy of the whole removal from this site by that reagent", "definition": "[the starting surface] + 2 Ga(NMe₂)₃ → [the surface without its Ga atom and 3 F] + 3 GaF(NMe₂)₂", "eV": {"r²SCAN+rVV10": 4.27, "HSE06-D3(BJ)": 3.66, "rev-vdW-DF2": 3.28, "RPBE": 1.37, "ωB97M-V": 4.23}, "agreement": "The 4 methods with dispersion agree on the sign, and span 0.99 eV, or 23% of r²SCAN+rVV10's value. RPBE, without dispersion, has the same sign as r²SCAN+rVV10."}], "notes": ["In the search for the surface with 2 NMe₂ on its Ga atom and 2 F fewer, the learned potential met a form 0.22 eV below its own lowest, in which a ligand was no longer bonded to the reacting atom, and which DFT didn't calculate. That form was passed over, so the state may be metastable.", "In the search for the surface with 3 NMe₂ on its Ga atom and 3 F fewer, the learned potential met a form 0.18 eV below its own lowest, in which a ligand was no longer bonded to the reacting atom, and which DFT didn't calculate. That form was passed over, so the state may be metastable.", "With 3 NMe₂, the Ga atom has moved 4.5 Å from its site, and is already partly removed.", "The energies of leaving and removal are to the vacancy at the atom's own site. Adding the energy of healing gives them once its neighbours have moved."], "states": {"about": "All of these are r²SCAN+rVV10's, unless a key names another method. An atom's number is its place in the cell, and a bonded neighbour is any atom within about 1.3 times the sum of the covalent radii. A slab's gap and edges are those of the whole thin slab at its k-points, surface states and underside included, so they aren't the material's own. Where a molecule has no bound empty level, its LUMO is a state of its box. The dipole is the whole cell's, and is positive where its positive end is on top. Numbers differ from state to state. Positions are those of the reacting atom, its ligands and their bonded neighbours, or of the atoms around a vacancy, with the vacuum along +z.", "each": [{"state": "the starting surface", "formula": "Ga₄₈O₅₆F₃₂", "bonded_neighbours_Å": {"Ga125": "O102 1.85, O116 1.87, F109 1.93, F131 1.94, F129 1.98"}, "bonds_that_tie_it_to_the_surface_Å": {"Ga125": [1.85, 1.87, 1.93, 1.94, 1.98]}, "bader_charges_e": {"Ga125": 2.11}, "gap_eV": {"r²SCAN+rVV10": 3.34, "HSE06-D3(BJ)": 4.58}, "band_edges_from_the_vacuum_eV": {"r²SCAN+rVV10": {"highest_filled": -8.92, "lowest_empty": -5.59}, "HSE06-D3(BJ)": {"highest_filled": -9.83, "lowest_empty": -5.24}}, "dipole_e_Å": 0.0, "positions_Å": "O102 4.33 -0.01 13.62; F109 5.69 2.14 14.81; O116 2.88 2.11 14.84; Ga125 4.26 0.91 15.23; F129 5.79 0.00 16.08; F131 2.89 0.00 16.27"}, {"state": "the surface with 2 NMe₂ on its Ga atom and 2 F fewer", "formula": "Ga₄₈C₄H₁₂N₂O₅₆F₃₀", "bonded_neighbours_Å": {"Ga124": "O102 1.88, O115 1.94, F109 2.08, N144 2.13, N135 2.15"}, "bonds_that_tie_it_to_the_surface_Å": {"Ga124": [1.88, 1.94, 2.08]}, "ligands'_bonds_to_metal_atoms_Å": ["NMe₂: N135–Ga124 2.15, N135–Ga126 1.97", "NMe₂: N144–Ga124 2.13, N144–Ga125 2.02"], "rise_from_its_starting_place_Å": 0.17, "bader_charges_e": {"Ga124": 1.88, "N135": -1.19, "N144": -1.18, "sum over the ligands": -0.79}, "gap_eV": {"r²SCAN+rVV10": 2.81, "HSE06-D3(BJ)": 3.8}, "dipole_e_Å": 0.86}, {"state": "the surface with 3 NMe₂ on its Ga atom and 3 F fewer", "formula": "Ga₄₈C₆H₁₈N₃O₅₆F₂₉", "other_starts_relaxed_by_dft_lie_higher_by_eV": [0.0, 0.0, 2.12, 2.23], "bonded_neighbours_Å": {"Ga124": "N134 1.82, N143 1.99, N152 2.02, F129 1.93"}, "bonds_that_tie_it_to_the_surface_Å": {"Ga124": [1.93]}, "ligands'_bonds_to_metal_atoms_Å": ["NMe₂: N134–Ga124 1.82", "NMe₂: N143–Ga124 1.99, N143–Ga126 1.98", "NMe₂: N152–Ga119 1.94, N152–Ga124 2.02"], "rise_from_its_starting_place_Å": 1.56, "bader_charges_e": {"Ga124": 1.79, "N134": -1.26, "N143": -1.23, "N152": -1.23, "sum over the ligands": -1.33}, "gap_eV": {"r²SCAN+rVV10": 0.7, "HSE06-D3(BJ)": 1.71}, "band_edges_from_the_vacuum_eV": {"r²SCAN+rVV10": {"highest_filled": -5.02, "lowest_empty": -4.32}, "HSE06-D3(BJ)": {"highest_filled": -5.69, "lowest_empty": -3.99}}, "dipole_e_Å": 0.9, "positions_Å": "Ga119 2.72 -3.81 14.81; Ga124 1.18 -1.95 16.79; Ga126 2.81 -0.08 14.86; F129 0.13 -2.06 15.18; N134 0.06 -1.95 18.23; C135 0.59 -1.96 19.57; C136 -1.30 -2.44 18.16; H137 0.60 -2.96 20.03; H138 0.00 -1.31 20.23; H139 1.62 -1.58 19.59; H140 -1.96 -1.82 18.78; H141 -1.40 -3.48 18.51; H142 -1.68 -2.39 17.14; N143 2.34 -0.34 16.77; C144 3.66 -0.48 17.45; C145 1.62 0.78 17.44; H146 4.28 -1.20 16.93; H147 3.53 -0.79 18.49; H148 4.17 0.48 17.45; H149 0.64 0.93 16.99; H150 2.20 1.70 17.34; H151 1.47 0.55 18.49; N152 2.15 -3.72 16.65; C153 1.18 -4.72 17.18; C154 3.40 -3.84 17.46; H155 1.06 -4.56 18.26; H156 1.53 -5.73 17.01; H157 0.21 -4.59 16.71; H158 3.73 -4.89 17.46; H159 3.22 -3.53 18.49; H160 4.20 -3.23 17.04"}, {"state": "HNMe₂", "formula": "C₂H₇N", "bonded_neighbours_Å": {"H1": "N2 1.01"}, "bader_charges_e": {"H1": 0.34, "N2": -1.03}}, {"state": "HF", "formula": "HF", "bonded_neighbours_Å": {"H1": "F2 0.92"}, "bader_charges_e": {"H1": 0.72, "F2": -0.72}}, {"state": "the surface without its Ga atom and 3 F", "formula": "Ga₄₇O₅₆F₂₉", "other_starts_relaxed_by_dft_lie_higher_by_eV": [0.31], "bonded_neighbours_Å": {"Ga125": "F129 1.74, O103 1.90, O102 1.94, O115 1.96, O113 2.07", "O115": "Ga117 1.78, Ga99 1.89, Ga125 1.96", "O102": "Ga81 1.84, Ga98 1.87, Ga125 1.94", "Ga117": "F131 1.72, F110 1.94, O115 1.78, O90 1.88", "F129": "Ga125 1.74", "F127": "Ga124 1.72", "Ga97": "O112 1.91, O101 1.92, O85 1.93, O105 2.07, O73 2.13, F110 1.94", "Ga124": "F127 1.72, F109 1.87, O114 1.83, O101 1.87"}, "gap_eV": {"r²SCAN+rVV10": 3.19, "HSE06-D3(BJ)": 4.46}, "dipole_e_Å": -0.48, "positions_Å": "Ga97 4.27 13.74 13.60; O102 1.35 11.76 13.66; O115 -0.17 13.72 14.86; Ga117 1.11 14.94 15.05; Ga124 4.48 10.82 15.21; Ga125 -0.06 11.77 14.98; F127 4.19 11.77 16.62; F129 -0.16 11.69 16.72"}, {"state": "Ga(NMe₂)₃", "formula": "GaC₆H₁₈N₃", "bonded_neighbours_Å": {"Ga1": "N11 1.81, N20 1.81, N2 1.81"}, "bader_charges_e": {"Ga1": 1.65, "N2": -1.27, "N11": -1.27, "N20": -1.27}, "homo_lumo_gap_eV": {"r²SCAN+rVV10": 4.3, "HSE06-D3(BJ)": 4.83}, "positions_Å": "Ga1 9.45 8.94 9.60; N2 9.19 8.81 7.81; C3 7.89 8.68 7.21; C4 10.26 8.85 6.84; H5 7.10 8.69 7.97; H6 7.79 7.74 6.64; H7 7.68 9.50 6.50; H8 10.17 9.71 6.16; H9 10.27 7.95 6.22; H10 11.23 8.92 7.34; N11 8.25 8.21 10.75; C12 8.05 8.68 12.10; C13 7.39 7.11 10.40; H14 8.70 9.53 12.31; H15 8.27 7.90 12.84; H16 7.01 9.00 12.26; H17 6.32 7.38 10.45; H18 7.53 6.25 11.08; H19 7.59 6.76 9.38; N20 10.92 9.78 10.25; C21 11.50 9.49 11.54; C22 11.63 10.82 9.53; H23 11.48 10.37 12.20; H24 12.56 9.19 11.44; H25 10.97 8.68 12.03; H26 11.65 11.75 10.10; H27 11.13 11.03 8.57; H28 12.67 10.54 9.31"}, {"state": "GaF₃", "formula": "GaF₃", "bonded_neighbours_Å": {"Ga1": "F4 1.72, F2 1.72, F3 1.72"}, "bader_charges_e": {"Ga1": 2.07, "F4": -0.69}}, {"state": "the surface without its Ga atom and 3 F, with its other metal atoms free to change sites", "formula": "Ga₄₇O₅₆F₂₉", "other_starts_relaxed_by_dft_lie_higher_by_eV": [0.27, 0.5], "bonded_neighbours_Å": {"Ga124": "O112 1.88, O114 1.89, O102 1.91, O103 1.95, F127 1.94", "O114": "Ga116 1.81, Ga124 1.89, Ga99 1.94", "O102": "Ga81 1.82, Ga98 1.89, Ga124 1.91", "Ga116": "F130 1.72, F126 1.92, O114 1.81, O90 1.85", "F127": "Ga125 1.87, Ga124 1.94", "Ga97": "O85 1.89, O111 1.89, O101 1.93, O105 2.02, O73 2.20, F126 1.94", "Ga98": "O86 1.87, O112 1.88, O102 1.89, O107 1.96, O74 1.98", "Ga125": "F128 1.86, F127 1.87, F110 1.90, F109 1.90, O103 2.02, O104 2.03"}, "gap_eV": {"r²SCAN+rVV10": 3.37, "HSE06-D3(BJ)": 4.61}, "dipole_e_Å": -0.31}, {"state": "(Ga(NMe₂)₃)₂", "formula": "Ga₂C₁₂H₃₆N₆", "other_starts_relaxed_by_dft_lie_higher_by_eV": [0.05], "bonded_neighbours_Å": {"Ga1": "N20 1.84, N11 1.86, N2 2.02, N48 2.02", "Ga29": "N39 1.85, N30 1.86, N48 2.02, N2 2.03"}, "bader_charges_e": {"Ga1": 1.71, "Ga29": 1.71, "N48": -1.24}}, {"state": "GaF(NMe₂)₂", "formula": "GaC₄H₁₂N₂F", "bonded_neighbours_Å": {"Ga1": "F2 1.76, N3 1.79, N12 1.79"}, "bader_charges_e": {"Ga1": 1.75, "F2": -0.75, "N12": -1.28}}]}, "run_times": ["r²SCAN+rVV10 relaxation in our DFT code, with the learned potential PET-MAD choosing the steps, 15 runs (132 to 160 atoms): 33 to 387 s each on 16 vCPUs (AMD EPYC, Intel Xeon).", "r²SCAN+rVV10 single point in our DFT code, with a search for lower electronic states, 15 runs (132 to 160 atoms): 56 to 831 s each on 16 vCPUs (AMD EPYC, Intel Xeon).", "search for low forms with the learned potential PET-MAD and D3(BJ), 7 runs (132 to 160 atoms): 1,614 to 3,870 s each on 16 vCPUs (AMD EPYC, Intel Xeon).", "search for low forms with the learned potential PET-MAD and D3(BJ), 3 runs (132 to 136 atoms): 1,759 to 1,982 s each on 32 vCPUs (AMD EPYC, Intel Xeon).", "rev-vdW-DF2 single point in our DFT code, with a search for lower electronic states, 5 runs (132 to 160 atoms): 44 to 129 s each on 16 vCPUs (AMD EPYC, Intel Xeon).", "RPBE single point in our DFT code, with a search for lower electronic states, 5 runs (132 to 160 atoms): 32 to 135 s each on 16 vCPUs (AMD EPYC, AMD EPYC 9755, Intel Xeon).", "HSE06-D3(BJ) single point in our DFT code, with a search for lower electronic states, 3 runs (132 to 136 atoms): 14 to 20 s each on one H200.", "ωB97M-V single point in our DFT code, with a search for lower electronic states, 3 runs (132 to 136 atoms): 28 to 46 s each on one H200.", "HSE06-D3(BJ) single point in our DFT code, with a search for lower electronic states, 2 runs (152 to 160 atoms): 562 to 625 s each on 16 vCPUs (AMD EPYC, Intel Xeon).", "ωB97M-V single point in our DFT code, with a search for lower electronic states (152 atoms): 1,396 s on 16 vCPUs (Intel Xeon).", "search for a molecule's low forms with the learned potential OrbMol-v2, 6 runs (2 to 55 atoms): 16 to 737 s each on 8 vCPUs (AMD EPYC, Intel Xeon).", "r²SCAN+rVV10 relaxation of a molecule in our DFT code, with the learned potential OrbMol-v2 choosing the steps, 7 runs (2 to 56 atoms): 12 to 121 s each on 16 vCPUs (AMD EPYC, Intel Xeon).", "r²SCAN+rVV10 single point of a molecule in our DFT code, with a search for lower electronic states, 3 runs (2 to 10 atoms): 29 to 39 s each on 8 vCPUs (AMD EPYC).", "rev-vdW-DF2 single point of a molecule in our DFT code, with a search for lower electronic states, 3 runs (2 to 10 atoms): 18 to 26 s each on 8 vCPUs (AMD EPYC).", "RPBE single point of a molecule in our DFT code, with a search for lower electronic states, 3 runs (2 to 10 atoms): 9 to 13 s each on 8 vCPUs (AMD EPYC).", "HSE06-D3(BJ) single point of a molecule in our DFT code, with a search for lower electronic states, 3 runs (2 to 10 atoms): 19 to 29 s each on 8 vCPUs (AMD EPYC).", "ωB97M-V single point of a molecule in our DFT code, with a search for lower electronic states, 3 runs (2 to 10 atoms): 61 to 83 s each on 8 vCPUs (AMD EPYC).", "r²SCAN+rVV10 single point of a molecule in our DFT code, with a search for lower electronic states, 4 runs (20 to 56 atoms): 36 to 142 s each on 16 vCPUs (AMD EPYC, Intel Xeon).", "rev-vdW-DF2 single point of a molecule in our DFT code, with a search for lower electronic states, 3 runs (20 to 56 atoms): 24 to 52 s each on 16 vCPUs (AMD EPYC, Intel Xeon).", "RPBE single point of a molecule in our DFT code, with a search for lower electronic states, 3 runs (20 to 56 atoms): 15 to 60 s each on 16 vCPUs (AMD EPYC, AMD EPYC 9755).", "HSE06-D3(BJ) single point of a molecule in our DFT code, with a search for lower electronic states, 2 runs (20 to 28 atoms): 13 to 15 s each on one H200.", "ωB97M-V single point of a molecule in our DFT code, with a search for lower electronic states, 2 runs (20 to 28 atoms): 17 to 29 s each on one H200.", "HSE06-D3(BJ) single point of a molecule in our DFT code, with a search for lower electronic states (56 atoms): 196 s on 16 vCPUs (Intel Xeon).", "a run of our DFT code that needed more memory (56 atoms): 511 s on 16 vCPUs (AMD EPYC 9755).", "ωB97M-V single point of a molecule in our DFT code, with a search for lower electronic states (56 atoms): 394 s on 32 vCPUs (Intel Xeon)."]}